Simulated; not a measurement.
{"formula": "Ho2(C2O4)(HPO3)2·4H2O", "space_group": "P-1", "property": "infrared spectrum", "method": {"name": "r²SCAN, from the harmonic vibrations at Γ and the Born charges", "program": "our DFT code", "known_error": "In our tests of r²SCAN on 200 measured infrared and Raman lines of 41 crystals, half of the frequencies were within 1.6% and nine in ten within 7%, soft ones worst, but no intensity was compared with a measurement; none of those tests used our PAW files with 4f in the core."}, "notes": ["By symmetry, the optical modes are 45Ag, seen in Raman spectra alone; and 42Au, seen in infrared spectra alone.", "Only a few kinds of bond are examined in naming a mode's motion, so it may also stretch others.", "The lines are at their harmonic, transverse frequencies. Stability away from Γ wasn't calculated. Intensities are areas, averaged over directions and for a mole of the formula as it's written. A relative one has the largest as 100, and is null where symmetry forbids the line. Only the main shares of the kinetic energy are given.", "Harmonic stretches of bonds to H lie several per cent above the real ones.", "The remaining notes are on the crystal's structure and ground state.", "Ho is calculated as trivalent, with its 4f electrons held in the core, so their moment and levels are left out. Its PAW file is pslibrary's, regenerated with an added f projector that was set by agreement with VASP.", "The gap in r²SCAN is usually too narrow, but the 4f levels that are left out, above all Pr's and Tb's, can really lie inside a wide gap, and make the real one narrower still."], "structure": {"cell": {"a": 6.418, "b": 6.822, "c": 7.514, "alpha": 110.7, "beta": 94.67, "gamma": 90.93}, "sites": [["Ho", "2i", 0.1234, 0.2214, 0.4339], ["H", "2i", 0.1663, 0.5163, 0.8183], ["H", "2i", 0.276, 0.3213, 0.8533], ["H", "2i", 0.3906, 0.7097, 0.2963], ["H", "2i", 0.5473, 0.1527, 0.932], ["H", "2i", 0.5426, 0.7629, 0.8721], ["C", "2i", 0.065, 0.9078, 0.0011], ["P", "2i", 0.3323, 0.747, 0.4797], ["O", "2i", 0.06, 0.7558, 0.8456], ["O", "2i", 0.1653, 0.9236, 0.1553], ["O", "2i", 0.1797, 0.5679, 0.4702], ["O", "2i", 0.1991, 0.9425, 0.5372], ["O", "2i", 0.2005, 0.3693, 0.7584], ["O", "2i", 0.4241, 0.2126, 0.993], ["O", "2i", 0.4685, 0.2296, 0.3898]], "relaxed_in": "r²SCAN", "starting_structure": "a measured one from the Crystallography Open Database"}, "values": {"infrared_active_lines": 42, "strongest_line_cm-1": 3422, "its_intensity_km_per_mol": 4404, "total_intensity_km_per_mol": 22798, "highest_polar_longitudinal_frequency_cm-1": 3699, "lines": [{"frequency_cm-1": 66, "symmetry": "Ag", "relative_intensity": null, "raman_active": true, "kinetic_energy": "O 82%"}, {"frequency_cm-1": 70, "symmetry": "Au", "relative_intensity": 0, "raman_active": false, "kinetic_energy": "O 87%", "motion": "shifts H₂O groups"}, {"frequency_cm-1": 95, "symmetry": "Ag", "relative_intensity": null, "raman_active": true, "kinetic_energy": "O 71%, Ho 22%", "motion": "shifts H₂O groups"}, {"frequency_cm-1": 104, "symmetry": "Ag", "relative_intensity": null, "raman_active": true, "kinetic_energy": "O 64%, Ho 29%"}, {"frequency_cm-1": 109, "symmetry": "Au", "relative_intensity": 0, "raman_active": false, "kinetic_energy": "O 66%"}, {"frequency_cm-1": 112, "symmetry": "Ag", "relative_intensity": null, "raman_active": true, "kinetic_energy": "Ho 59%, O 36%"}, {"frequency_cm-1": 123, "symmetry": "Au", "relative_intensity": 0, "raman_active": false, "kinetic_energy": "O 92%", "motion": "shifts H₂O groups"}, {"frequency_cm-1": 124, "symmetry": "Ag", "relative_intensity": null, "raman_active": true, "kinetic_energy": "Ho 69%, O 26%"}, {"frequency_cm-1": 127, "symmetry": "Ag", "relative_intensity": null, "raman_active": true, "kinetic_energy": "Ho 60%, O 37%"}, {"frequency_cm-1": 135, "symmetry": "Au", "relative_intensity": 1, "raman_active": false, "kinetic_energy": "O 62%"}, {"frequency_cm-1": 137, "symmetry": "Ag", "relative_intensity": null, "raman_active": true, "kinetic_energy": "O 67%, P 16%"}, {"frequency_cm-1": 146, "symmetry": "Au", "relative_intensity": 1, "raman_active": false, "kinetic_energy": "O 66%"}, {"frequency_cm-1": 148, "symmetry": "Ag", "relative_intensity": null, "raman_active": true, "kinetic_energy": "O 73%"}, {"frequency_cm-1": 159, "symmetry": "Au", "relative_intensity": 0, "raman_active": false, "kinetic_energy": "O 85%"}, {"frequency_cm-1": 164, "symmetry": "Ag", "relative_intensity": null, "raman_active": true, "kinetic_energy": "O 91%", "motion": "turns HPO₃ groups"}, {"frequency_cm-1": 166, "symmetry": "Au", "relative_intensity": 2, "raman_active": false, "kinetic_energy": "O 73%"}, {"frequency_cm-1": 179, "symmetry": "Ag", "relative_intensity": null, "raman_active": true, "kinetic_energy": "O 90%"}, {"frequency_cm-1": 181, "symmetry": "Au", "relative_intensity": 2, "raman_active": false, "kinetic_energy": "O 71%"}, {"frequency_cm-1": 187, "symmetry": "Ag", "relative_intensity": null, "raman_active": true, "kinetic_energy": "O 81%", "motion": "shifts H₂O groups"}, {"frequency_cm-1": 191, "symmetry": "Au", "relative_intensity": 4, "raman_active": false, "kinetic_energy": "O 77%"}, {"frequency_cm-1": 206, "symmetry": "Ag", "relative_intensity": null, "raman_active": true, "kinetic_energy": "O 64%, P 16%, Ho 15%"}, {"frequency_cm-1": 207, "symmetry": "Au", "relative_intensity": 1, "raman_active": false, "kinetic_energy": "O 65%, P 17%"}, {"frequency_cm-1": 231, "symmetry": "Au", "relative_intensity": 2, "raman_active": false, "kinetic_energy": "O 74%"}, {"frequency_cm-1": 238, "symmetry": "Ag", "relative_intensity": null, "raman_active": true, "kinetic_energy": "O 80%"}, {"frequency_cm-1": 245, "symmetry": "Ag", "relative_intensity": null, "raman_active": true, "kinetic_energy": "O 93%", "motion": "stretches Ho–O"}, {"frequency_cm-1": 247, "symmetry": "Au", "relative_intensity": 13, "raman_active": false, "kinetic_energy": "O 57%, Ho 28%", "motion": "stretches Ho–O"}, {"frequency_cm-1": 262, "symmetry": "Au", "relative_intensity": 3, "raman_active": false, "kinetic_energy": "O 80%", "motion": "stretches Ho–O"}, {"frequency_cm-1": 268, "symmetry": "Ag", "relative_intensity": null, "raman_active": true, "kinetic_energy": "O 73%, P 16%", "motion": "stretches Ho–O"}, {"frequency_cm-1": 271, "symmetry": "Au", "relative_intensity": 0, "raman_active": false, "kinetic_energy": "O 85%"}, {"frequency_cm-1": 290, "symmetry": "Ag", "relative_intensity": null, "raman_active": true, "kinetic_energy": "O 82%"}, {"frequency_cm-1": 292, "symmetry": "Ag", "relative_intensity": null, "raman_active": true, "kinetic_energy": "O 85%", "motion": "stretches Ho–O"}, {"frequency_cm-1": 297, "symmetry": "Au", "relative_intensity": 6, "raman_active": false, "kinetic_energy": "O 89%", "motion": "stretches Ho–O"}, {"frequency_cm-1": 349, "symmetry": "Au", "relative_intensity": 15, "raman_active": false, "kinetic_energy": "H 81%, O 17%", "motion": "turns H₂O groups"}, {"frequency_cm-1": 372, "symmetry": "Ag", "relative_intensity": null, "raman_active": true, "kinetic_energy": "O 82%", "motion": "shifts H₂O groups"}, {"frequency_cm-1": 381, "symmetry": "Au", "relative_intensity": 2, "raman_active": false, "kinetic_energy": "O 79%", "motion": "shifts H₂O groups"}, {"frequency_cm-1": 418, "symmetry": "Au", "relative_intensity": 0, "raman_active": false, "kinetic_energy": "O 80%", "motion": "bends HPO₃ groups"}, {"frequency_cm-1": 423, "symmetry": "Au", "relative_intensity": 2, "raman_active": false, "kinetic_energy": "O 90%", "motion": "bends C₂O₄ groups"}, {"frequency_cm-1": 431, "symmetry": "Ag", "relative_intensity": null, "raman_active": true, "kinetic_energy": "H 91%", "motion": "turns H₂O groups"}, {"frequency_cm-1": 457, "symmetry": "Ag", "relative_intensity": null, "raman_active": true, "kinetic_energy": "O 75%", "motion": "bends HPO₃ groups"}, {"frequency_cm-1": 474, "symmetry": "Au", "relative_intensity": 1, "raman_active": false, "kinetic_energy": "C 65%, O 29%", "motion": "bends C₂O₄ groups"}, {"frequency_cm-1": 516, "symmetry": "Ag", "relative_intensity": null, "raman_active": true, "kinetic_energy": "H 52%, O 38%"}, {"frequency_cm-1": 530, "symmetry": "Ag", "relative_intensity": null, "raman_active": true, "kinetic_energy": "O 83%", "motion": "bends C₂O₄ groups"}, {"frequency_cm-1": 533, "symmetry": "Au", "relative_intensity": 9, "raman_active": false, "kinetic_energy": "H 91%", "motion": "turns H₂O groups"}, {"frequency_cm-1": 542, "symmetry": "Au", "relative_intensity": 3, "raman_active": false, "kinetic_energy": "H 89%", "motion": "turns H₂O groups"}, {"frequency_cm-1": 545, "symmetry": "Ag", "relative_intensity": null, "raman_active": true, "kinetic_energy": "O 56%, H 34%", "motion": "bends HPO₃ groups"}, {"frequency_cm-1": 546, "symmetry": "Au", "relative_intensity": 5, "raman_active": false, "kinetic_energy": "O 75%, P 19%", "motion": "bends HPO₃ groups"}, {"frequency_cm-1": 587, "symmetry": "Ag", "relative_intensity": null, "raman_active": true, "kinetic_energy": "H 49%, O 33%, P 18%"}, {"frequency_cm-1": 600, "symmetry": "Au", "relative_intensity": 15, "raman_active": false, "kinetic_energy": "O 56%, P 38%", "motion": "bends HPO₃ groups"}, {"frequency_cm-1": 607, "symmetry": "Ag", "relative_intensity": null, "raman_active": true, "kinetic_energy": "H 46%, O 34%, P 19%"}, {"frequency_cm-1": 623, "symmetry": "Ag", "relative_intensity": null, "raman_active": true, "kinetic_energy": "O 81%, C 17%", "motion": "bends C₂O₄ groups"}, {"frequency_cm-1": 695, "symmetry": "Au", "relative_intensity": 6, "raman_active": false, "kinetic_energy": "H 92%", "motion": "turns H₂O groups"}, {"frequency_cm-1": 711, "symmetry": "Ag", "relative_intensity": null, "raman_active": true, "kinetic_energy": "H 93%", "motion": "turns H₂O groups"}, {"frequency_cm-1": 722, "symmetry": "Au", "relative_intensity": 3, "raman_active": false, "kinetic_energy": "H 93%", "motion": "turns H₂O groups"}, {"frequency_cm-1": 728, "symmetry": "Ag", "relative_intensity": null, "raman_active": true, "kinetic_energy": "H 96%", "motion": "turns H₂O groups"}, {"frequency_cm-1": 795, "symmetry": "Au", "relative_intensity": 1, "raman_active": false, "kinetic_energy": "O 59%, H 21%, C 20%", "motion": "bends C₂O₄ groups"}, {"frequency_cm-1": 830, "symmetry": "Ag", "relative_intensity": null, "raman_active": true, "kinetic_energy": "H 93%", "motion": "turns H₂O groups"}, {"frequency_cm-1": 841, "symmetry": "Au", "relative_intensity": 14, "raman_active": false, "kinetic_energy": "H 77%, O 18%", "motion": "turns H₂O groups"}, {"frequency_cm-1": 857, "symmetry": "Ag", "relative_intensity": null, "raman_active": true, "kinetic_energy": "C 87%", "motion": "bends C₂O₄ groups"}, {"frequency_cm-1": 939, "symmetry": "Ag", "relative_intensity": null, "raman_active": true, "kinetic_energy": "O 74%, C 25%", "motion": "stretches C–C"}, {"frequency_cm-1": 989, "symmetry": "Au", "relative_intensity": 3, "raman_active": false, "kinetic_energy": "O 48%, H 47%"}, {"frequency_cm-1": 994, "symmetry": "Ag", "relative_intensity": null, "raman_active": true, "kinetic_energy": "H 77%, O 22%", "motion": "bends HPO₃ groups"}, {"frequency_cm-1": 999, "symmetry": "Au", "relative_intensity": 16, "raman_active": false, "kinetic_energy": "H 46%, O 32%, P 22%"}, {"frequency_cm-1": 1014, "symmetry": "Ag", "relative_intensity": null, "raman_active": true, "kinetic_energy": "O 71%, P 16%", "motion": "stretches P–O"}, {"frequency_cm-1": 1023, "symmetry": "Au", "relative_intensity": 28, "raman_active": false, "kinetic_energy": "O 70%, P 27%", "motion": "stretches P–O"}, {"frequency_cm-1": 1044, "symmetry": "Ag", "relative_intensity": null, "raman_active": true, "kinetic_energy": "H 92%", "motion": "bends HPO₃ groups"}, {"frequency_cm-1": 1045, "symmetry": "Au", "relative_intensity": 4, "raman_active": false, "kinetic_energy": "H 90%", "motion": "bends HPO₃ groups"}, {"frequency_cm-1": 1063, "symmetry": "Ag", "relative_intensity": null, "raman_active": true, "kinetic_energy": "O 61%, P 35%", "motion": "stretches P–O antisymmetrically"}, {"frequency_cm-1": 1118, "symmetry": "Ag", "relative_intensity": null, "raman_active": true, "kinetic_energy": "O 58%, P 41%", "motion": "stretches P–O antisymmetrically"}, {"frequency_cm-1": 1123, "symmetry": "Au", "relative_intensity": 53, "raman_active": false, "kinetic_energy": "O 58%, P 42%", "motion": "stretches P–O antisymmetrically"}, {"frequency_cm-1": 1366, "symmetry": "Au", "relative_intensity": 9, "raman_active": false, "kinetic_energy": "O 56%, C 44%", "motion": "stretches C–O symmetrically"}, {"frequency_cm-1": 1503, "symmetry": "Ag", "relative_intensity": null, "raman_active": true, "kinetic_energy": "C 67%, O 33%", "motion": "stretches C–O symmetrically"}, {"frequency_cm-1": 1626, "symmetry": "Au", "relative_intensity": 9, "raman_active": false, "kinetic_energy": "H 68%, C 19%", "motion": "bends H₂O groups"}, {"frequency_cm-1": 1630, "symmetry": "Ag", "relative_intensity": null, "raman_active": true, "kinetic_energy": "H 56%, C 31%", "motion": "bends H₂O groups"}, {"frequency_cm-1": 1667, "symmetry": "Au", "relative_intensity": 5, "raman_active": false, "kinetic_energy": "H 93%", "motion": "bends H₂O groups"}, {"frequency_cm-1": 1669, "symmetry": "Ag", "relative_intensity": null, "raman_active": true, "kinetic_energy": "H 86%", "motion": "bends H₂O groups"}, {"frequency_cm-1": 1674, "symmetry": "Ag", "relative_intensity": null, "raman_active": true, "kinetic_energy": "H 44%, C 39%, O 16%"}, {"frequency_cm-1": 1689, "symmetry": "Au", "relative_intensity": 59, "raman_active": false, "kinetic_energy": "C 50%, H 26%, O 24%", "motion": "stretches C–O antisymmetrically"}, {"frequency_cm-1": 2539, "symmetry": "Ag", "relative_intensity": null, "raman_active": true, "kinetic_energy": "H 97%", "motion": "stretches P–H"}, {"frequency_cm-1": 2540, "symmetry": "Au", "relative_intensity": 3, "raman_active": false, "kinetic_energy": "H 97%", "motion": "stretches P–H"}, {"frequency_cm-1": 3369, "symmetry": "Au", "relative_intensity": 68, "raman_active": false, "kinetic_energy": "H 95%", "motion": "stretches O–H"}, {"frequency_cm-1": 3372, "symmetry": "Ag", "relative_intensity": null, "raman_active": true, "kinetic_energy": "H 95%", "motion": "stretches O–H"}, {"frequency_cm-1": 3422, "symmetry": "Au", "relative_intensity": 100, "raman_active": false, "kinetic_energy": "H 93%", "motion": "stretches O–H"}, {"frequency_cm-1": 3422, "symmetry": "Ag", "relative_intensity": null, "raman_active": true, "kinetic_energy": "H 93%", "motion": "stretches O–H"}, {"frequency_cm-1": 3603, "symmetry": "Au", "relative_intensity": 15, "raman_active": false, "kinetic_energy": "H 96%", "motion": "stretches O–H"}, {"frequency_cm-1": 3612, "symmetry": "Ag", "relative_intensity": null, "raman_active": true, "kinetic_energy": "H 96%", "motion": "stretches O–H"}, {"frequency_cm-1": 3685, "symmetry": "Ag", "relative_intensity": null, "raman_active": true, "kinetic_energy": "H 93%", "motion": "stretches O–H antisymmetrically"}, {"frequency_cm-1": 3687, "symmetry": "Au", "relative_intensity": 29, "raman_active": false, "kinetic_energy": "H 93%", "motion": "stretches O–H antisymmetrically"}]}, "ground_state": {"method": "r²SCAN", "program": "our DFT code", "energy_above_hull_meV_per_atom": 113, "magnetic_order_without_4f_moments": "none"}, "notes_on_the_results": {"notes": ["The Born charges, as means over directions and each element's atoms, are 3.85 for Ho, 0.42 for H, 1.61 for C, 3.01 for P and −1.51 for O. A line's dipole needn't follow from the mean Born charges, since their principal values run from −0.25 to 1.36 for H, from 0.52 to 3.23 for C, from 1.89 to 3.93 for P and from −2.97 to −0.57 for O."]}, "run_times": {"this_property": ["Our DFT code, r²SCAN DFPT Γ-point phonons, permittivity and Born charges with their ground state (30 atoms, 36 k-points): 16 min on 16 vCPUs (Intel Xeon)."]}}